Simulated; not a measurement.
{"formula": "K2Cr(CO3)(PO4)", "space_group": "P2_1/m", "property": "Bader charges", "method": {"name": "r²SCAN+U (U = 1 eV on Cr), with Bader's analysis of the density", "program": "our DFT code", "known_error": "In our tests on over 100 crystals, our DFT code's and VASP's mean charges of an element differed by 0.01 e in the median, and by about 0.3 e at most, in perchlorates, where our DFT code's match a calculation with all the electrons."}, "notes": ["Sites are numbered by element in the order of the structure's list, and are given only where an element's atoms differ by 0.05 e or more.", "A Bader charge is not an oxidation state: in a salt it's usually smaller, and in an alloy it also counts how the atoms share the space.", "Our own script averages the atoms' charges, and gives any maximum of the density on a bond between two like atoms of a non-metal or metalloid to those atoms.", "The remaining notes are on the crystal's structure and ground state.", "In our tests on oxides, the gap in r²SCAN with a U missed measured ones by 0.5 eV on average, and was about as often too wide as too narrow.", "r²SCAN+U can choose the wrong magnetic order, or give one to a crystal that really has none."], "values": {"mean_charges_e": {"K": 0.88, "Cr": 1.93, "C": 2.37, "P": 3.87, "O": -1.42}, "charges_of_unlike_sites_e": {"O1": -1.24, "O2": -1.32, "O3": -1.24, "O4": -1.53, "O5": -1.54, "O6": -1.53}, "mean_basin_volumes_Å3": {"K": 18.3, "Cr": 8.2, "C": 3.4, "P": 2.9, "O": 15.8}}, "structure": {"cell": {"a": 5.49, "b": 6.593, "c": 9.627, "beta": 91.24}, "sites": [["K", "4f", 0.2506, 0.0275, 0.2572], ["Cr", "2e", 0.2226, 0.25, 0.8576], ["C", "2e", 0.2635, 0.25, 0.6076], ["P", "2e", 0.7241, 0.25, 0.0667], ["O", "2e", 0.0552, 0.25, 0.6708], ["O", "2e", 0.288, 0.25, 0.4808], ["O", "2e", 0.4461, 0.25, 0.6984], ["O", "2e", 0.451, 0.25, 0.0213], ["O", "2e", 0.8886, 0.25, 0.9392], ["O", "4f", 0.2247, 0.5596, 0.8439]], "relaxed_in": "r²SCAN+U (U = 1 eV on Cr)", "starting_structure": "a calculated one from the Materials Project"}, "ground_state": {"method": "r²SCAN+U", "program": "our DFT code", "energy_above_hull_meV_per_atom": 22, "magnetic_order": "antiferromagnetic"}, "notes_on_the_results": {"notes": ["The basins leave out 7% of the cell, where the density is under 0.001 electrons per bohr³."]}, "run_times": {"this_property": ["Our DFT code, r²SCAN+U single point with Bader charges (24 atoms, 120 k-points, spin-polarised): 1.9 min on 16 vCPUs (Intel Xeon)."]}}